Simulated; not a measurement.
{"material": "amorphous Si₈₃Ba₁₇ oxide", "family": "silicate glasses and oxynitrides", "design": {"base": "Si", "second": "Ba", "second_percent": 17, "third": null, "third_percent": 0, "fourth": null, "fourth_percent": 0, "nitrogen": 0}, "nominal_atomic_percent": {"Ba": 6.01, "O": 64.66, "Si": 29.33}, "method": "One cell of this glass, which learned potentials quenched from the melt and DFT then relaxed. One cell's values scatter about the glass's. Springs kept the hot anions from pairing. So fast a quench leaves more disorder than a real glass has, and the composition may really crystallise or unmix. VASP then calculated the cells in r²SCAN+rVV10 at one k-point, without spin. A cell counts as relaxed if no force is over 0.15 eV/Å. A learned potential proposes how the ions follow a strain or a field, and directions in which it slides are pinned. That can leave one cell's modulus a fifth too high. The moduli are Voigt's averages, an upper bound. Neighbours are counted within 1.32 times the cation's usual distance to its three nearest anions, and their means are over the cations. The mean bond length averages each kind of bond's median. The formation energy is from the elements' crystals and molecules, whose runs had their own cutoff and k-meshes, with no correction. The electrons' responses are plain r²SCAN's. The spectrum is of independent electrons on a finer mesh, with the empty bands raised by HSE06's shift. Tauc's line is fitted where α is 30,000 to 200,000 per cm, and no gap is given where it ends well below the cells' lowest transitions. The index is at 633 nm, from ε∞ in a finite field, with that spectrum's dispersion.", "check_against_measurements": {"summary": "Against measurements on dense films and bulk glasses of oxides and oxynitrides, this method's mean error, and its root-mean-square error in a change, were: density 1% low and 5% (45 cases); Young's modulus 18% low and 21% (29 cases); index 1% high and 3% (34 cases); dielectric constant κ 3% low and 37% (76 cases); Tauc gap 13% low and 23% (31 cases, and 1 with no value). Over amorphous materials of all sorts, they were 1% high and 2% for 50 bond lengths, and 1% high and 13% for 53 coordination numbers. No formation energy or thermal conductivity was compared.", "properties": {"density": {"bar": "met", "least_change_taken_as_resolved": "12%"}, "Young's modulus": {"bar": "missed, with an error in a change of 21% (23% among films), against a bar of 11% and 64% for predicting no change", "least_change_taken_as_resolved": "26%"}, "refractive index": {"bar": "missed, with an error in a change of 4.1% among films, against a bar of 3.5% and 19% for predicting no change", "least_change_taken_as_resolved": "7%"}, "dielectric constant κ": {"bar": "missed, with an error in a change of 37% (45% among films), against a bar of 15% and 90% for predicting no change", "least_change_taken_as_resolved": "45%"}, "Tauc gap": {"bar": "missed, with an error in a change of 23%, against a bar of 9% and 39% for predicting no change", "least_change_taken_as_resolved": "26%"}, "mean bond length": {"bar": "missed, with an error in a change of 2.7% among films, against a bar of 2% and 22% for predicting no change", "least_change_taken_as_resolved": "4%"}, "mean coordination number": {"bar": "missed, with an error in a change of 13% (15% among films), against a bar of 10% and 69% for predicting no change", "least_change_taken_as_resolved": "17%"}}}, "atoms_in_the_cell": {"Ba": 6, "O": 64, "Si": 29}, "density_g_per_cm3": 3.008, "youngs_modulus_gpa": 54.202, "mean_coordination": 4.714, "mean_bond_length_angstrom": 2.011, "formation_energy_ev_per_atom": -3.046, "static_dielectric_constant": 5.872, "refractive_index": 1.557, "tauc_gap_ev": 6.568, "bulk_modulus_gpa": 39.748, "shear_modulus_gpa": 21.294, "electronic_dielectric_constant": 2.391, "hse06_gap_between_levels_at_gamma_ev": 5.405, "failures": [], "structure_from_the_learned_potential": {"cubic_cell_side_angstrom": 11.421, "positions_angstrom": {"Ba": [[6.611, 4.63, 5.658], [0.624, 1.204, 3.51], [2.059, 5.047, 3.524], [1.458, 1.014, 7.673], [6.129, 0.423, 8.69], [1.558, 8.477, 6.075]], "O": [[2.912, 8.517, 2.239], [9.418, 3.925, 10.198], [11.209, 1.045, 1.134], [2.068, 6.391, 1.01], [7.337, 6.985, 5.747], [2.239, 6.232, 7.844], [3.833, 10.804, 10.636], [9.561, 1.932, 3.931], [3.349, 1.246, 4.9], [0.711, 7.51, 10.531], [11.085, 5.362, 0.318], [4.671, 4.179, 9.814], [9.19, 8.692, 6.693], [10.836, 0.962, 9.854], [5.406, 6.67, 9.646], [11.25, 10.489, 6.571], [7.594, 0.188, 4.718], [1.799, 0.953, 10.746], [9.563, 4.243, 5.089], [4.648, 6.676, 1.613], [6.281, 0.257, 0.62], [4.137, 1.625, 0.36], [9.229, 4.028, 7.577], [6.423, 5.396, 0.148], [2.582, 11.062, 1.52], [6.95, 9.294, 3.556], [4.365, 4.702, 7.295], [4.551, 3.588, 4.392], [7.187, 4.773, 9.084], [3.516, 8.202, 11.143], [0.274, 4.843, 6.719], [9.382, 10.563, 8.562], [7.133, 2.563, 3.695], [3.147, 6.312, 5.394], [6.849, 9.644, 6.208], [11.134, 7.592, 1.497], [0.524, 9.743, 2.636], [6.511, 2.796, 1.169], [7.285, 7.25, 1.939], [8.639, 11.376, 10.941], [11.362, 3.716, 3.209], [3.125, 10.633, 6.577], [2.621, 2.627, 2.835], [5.083, 10.708, 4.679], [7.015, 8.122, 8.169], [11.172, 8.585, 8.312], [8.777, 3.99, 2.438], [0.321, 7.543, 4.09], [6.375, 4.961, 2.689], [7.889, 9.59, 1.15], [9.439, 8.632, 3.063], [11.103, 2.355, 6.397], [4.61, 7.312, 7.239], [2.564, 10.328, 4.061], [0.194, 5.127, 9.258], [4.713, 9.131, 9.028], [7.733, 2.206, 8.868], [0.441, 3.086, 10.857], [2.245, 3.721, 8.388], [8.268, 0.572, 2.196], [1.975, 9.443, 9.383], [10.949, 9.891, 10.558], [4.97, 1.364, 2.793], [4.266, 2.077, 8.187]], "Si": [[6.62, 10.299, 4.765], [5.939, 5.19, 10.025], [7.63, 8.24, 6.627], [7.938, 8.641, 2.462], [3.598, 6.096, 6.872], [1.214, 4.966, 8.04], [10.941, 4.337, 10.5], [3.323, 7.442, 1.113], [5.483, 7.787, 8.505], [10.222, 9.671, 7.443], [10.417, 3.774, 6.458], [9.868, 3.565, 3.618], [3.919, 3.586, 8.457], [6.185, 6.133, 1.568], [2.144, 9.894, 2.563], [3.051, 0.442, 0.173], [3.911, 2.311, 3.719], [5.471, 1.531, 1.278], [0.522, 6.696, 0.481], [9.922, 11.059, 10.012], [7.81, 11.169, 0.889], [3.588, 11.085, 5.142], [8.13, 1.256, 3.655], [8.399, 3.63, 8.94], [7.198, 3.588, 2.414], [11.051, 8.338, 2.929], [0.468, 8.859, 9.726], [3.468, 9.36, 10.033], [0.295, 1.511, 11.167]]}}, "structure_relaxed_by_dft": {"cubic_cell_side_angstrom": 11.37, "positions_angstrom": {"Ba": [[6.616, 4.574, 5.67], [0.616, 1.174, 3.569], [2.073, 5.023, 3.476], [1.486, 1.019, 7.662], [6.098, 0.343, 8.617], [1.552, 8.412, 6.037]], "O": [[2.874, 8.458, 2.234], [9.348, 3.866, 10.136], [11.118, 1.002, 1.16], [2.026, 6.353, 0.964], [7.309, 6.938, 5.711], [2.262, 6.215, 7.853], [3.814, 10.787, 10.561], [9.529, 1.947, 3.917], [3.315, 1.245, 4.939], [0.692, 7.479, 10.428], [10.934, 5.399, 0.308], [4.641, 4.134, 9.799], [9.163, 8.674, 6.605], [10.759, 1.013, 9.815], [5.38, 6.627, 9.616], [11.211, 10.489, 6.471], [7.608, 0.183, 4.739], [1.762, 0.967, 10.706], [9.549, 4.269, 5.032], [4.609, 6.627, 1.577], [6.229, 0.226, 0.637], [4.098, 1.64, 0.378], [9.205, 4.024, 7.512], [6.423, 5.348, 0.15], [2.567, 11.001, 1.51], [6.911, 9.263, 3.558], [4.359, 4.658, 7.28], [4.541, 3.562, 4.414], [7.14, 4.725, 9.007], [3.484, 8.187, 11.084], [0.29, 4.88, 6.683], [9.337, 10.557, 8.474], [7.098, 2.544, 3.692], [3.117, 6.267, 5.379], [6.808, 9.594, 6.222], [11.09, 7.658, 1.441], [0.516, 9.725, 2.695], [6.474, 2.764, 1.168], [7.245, 7.204, 1.952], [8.57, 11.323, 10.868], [11.333, 3.701, 3.138], [3.124, 10.555, 6.601], [2.606, 2.59, 2.84], [5.086, 10.715, 4.708], [7.032, 8.054, 8.153], [11.122, 8.582, 8.219], [8.729, 3.976, 2.405], [0.348, 7.448, 4.035], [6.312, 4.924, 2.692], [7.864, 9.526, 1.146], [9.395, 8.579, 3.091], [11.123, 2.391, 6.317], [4.631, 7.265, 7.193], [2.594, 10.271, 4.065], [0.176, 5.082, 9.224], [4.723, 9.09, 8.983], [7.704, 2.164, 8.724], [0.416, 3.104, 10.906], [2.229, 3.698, 8.365], [8.227, 0.555, 2.196], [1.974, 9.419, 9.301], [10.901, 9.879, 10.469], [4.941, 1.334, 2.814], [4.229, 2.027, 8.165]], "Si": [[6.606, 10.26, 4.778], [5.916, 5.143, 9.984], [7.613, 8.188, 6.597], [7.902, 8.592, 2.473], [3.601, 6.055, 6.849], [1.216, 4.958, 8.02], [10.851, 4.323, 10.476], [3.284, 7.4, 1.09], [5.49, 7.738, 8.47], [10.179, 9.674, 7.348], [10.402, 3.799, 6.398], [9.841, 3.572, 3.567], [3.899, 3.544, 8.437], [6.151, 6.091, 1.563], [2.138, 9.849, 2.575], [3.022, 0.454, 0.173], [3.889, 2.288, 3.743], [5.427, 1.508, 1.293], [0.482, 6.697, 0.447], [9.862, 11.043, 9.935], [7.768, 11.105, 0.885], [3.58, 11.033, 5.167], [8.109, 1.248, 3.651], [8.36, 3.591, 8.854], [7.154, 3.567, 2.408], [11.005, 8.303, 2.923], [0.463, 8.839, 9.639], [3.462, 9.336, 9.965], [0.261, 1.517, 11.156]]}}, "run_times": ["melt and quench on the learned potential PET-MAD-S 1.6 (with VASP's single points, to correct its pressure), 6 runs (99 atoms): 6,414 to 7,757 s each on 4 vCPUs (AMD EPYC).", "r²SCAN+rVV10 relaxation in VASP, 6 runs (99 atoms): 359 to 2,047 s each on 16 vCPUs (AMD EPYC, Intel Xeon).", "r²SCAN response to a field in VASP, 4 runs (99 atoms): 1,266 to 3,124 s each on 16 vCPUs (AMD EPYC, Intel Xeon).", "r²SCAN response to a field in VASP (again, by damped steps, as the Born charges had missed their sum rule), 3 runs (99 atoms): 2,363 to 4,620 s each on 16 vCPUs (AMD EPYC).", "r²SCAN+rVV10 force constants in VASP, 4 runs (99 atoms): 563 to 1,039 s each on 16 vCPUs (AMD EPYC).", "r²SCAN+rVV10 elastic constants in VASP, 6 runs (99 atoms): 1,166 to 1,891 s each on 16 vCPUs (AMD EPYC).", "HSE06 levels in VASP, 4 runs (99 atoms): 195 to 271 s each on 16 vCPUs (AMD EPYC, Intel Xeon).", "r²SCAN optical spectrum in VASP, 4 runs (99 atoms): 754 to 1,444 s each on 16 vCPUs (AMD EPYC)."]}